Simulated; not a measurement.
{"formula": "Sb2SeS2", "space_group": "Pnma", "property": "effective masses", "method": {"name": "r²SCAN+rVV10 without spin–orbit coupling or phonons, as the bare bands' conductivity masses, averaged over each edge's carriers at 300 K", "program": "The DFT code and BoltzTraP2 26.3.1", "known_error": "In our tests against HSE06 with spin–orbit coupling, r²SCAN's mean masses were 8% off for the electrons of 12 semiconductors and 13% off for the holes of nine, which were mostly too light."}, "notes": ["A carrier's mass is the harmonic mean over directions.", "The distance to the next band is the least at one k-point, among the states within 0.1 eV of the edge.", "Coordinates of k are in the reciprocal axes of the conventional cell.", "The remaining notes are on the crystal's structure and ground state.", "Without spin–orbit coupling, a narrow gap in r²SCAN+rVV10 of a compound of Sb, Te, Hg or Tl can be too wide as well as too narrow."], "caution": "Some of these results are doubtful; see the notes after them.", "values": {"electron_mass_mₑ": 0.23, "electron_masses_by_direction_mₑ": {"along b": 0.089, "along c": 0.87, "along a": 1.0}, "electron_density_of_states_mass_mₑ": 0.81, "effective_density_of_conduction_states_at_300_K_per_cm3": 1.8e+19, "conduction_bottom_at": "zone-boundary point k = (0, 0.5, 0.5)", "distance_to_the_next_conduction_band_eV": 0.0, "hole_mass_mₑ": 0.18, "hole_masses_by_direction_mₑ": {"along b": 0.083, "along a": 0.39, "along c": 0.53}, "hole_density_of_states_mass_mₑ": 0.41, "effective_density_of_valence_states_at_300_K_per_cm3": 6.5e+18, "valence_top_at": "near k = (0, 0.48, 0)", "distance_to_the_next_valence_band_eV": 0.0}, "structure": {"cell": {"a": 8.658, "b": 5.49, "c": 11.823}, "sites": [["Sb", "4c", 0.138, 0.25, 0.2345], ["Sb", "4c", 0.1504, 0.25, 0.9054], ["Se", "4c", 0.3411, 0.25, 0.0732], ["S", "4c", 0.3635, 0.25, 0.7662], ["S", "4c", 0.4018, 0.25, 0.3962]], "relaxed_in": "r²SCAN+rVV10", "starting_structure": "a calculated one from the Alexandria database"}, "ground_state": {"method": "r²SCAN+rVV10", "program": "dft", "energy_above_hull_meV_per_atom": 89, "magnetic_order": "none"}, "notes_on_the_results": {"notes": ["Two bands meet at the conduction bottom.", "A check of the slopes at some points suggests that the interpolation makes the holes about 8% too light.", "The remaining notes are on the crystal's structure and ground state.", "Another structure of this formula, one built by analogy with a form of Sb₂Te₂Se, in space group R-3m, whose strongest bonds, judged by their lengths, form layers, lies 13 meV per atom below the crystal."]}, "run_times": {"this_property": ["r²SCAN+rVV10 single point with band energies, 6 runs (20 atoms, 54 k-points): from 12 s (bands at 26 k-points) to 42 s (bands at 320 k-points) on 16 vCPUs (AMD EPYC), summing to 2.8 min.", "BoltzTraP2, band interpolation and Boltzmann transport (20 atoms, 10 bands, 528 irreducible k-points): 12 s on 4 vCPUs (AMD EPYC).", "Together these used 46 vCPU-minutes."]}}